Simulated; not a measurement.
{"formula": "GdCu", "space_group": "Pm-3m", "property": "Mössbauer parameters", "of": {"nucleus": "155Gd"}, "method": {"name": "r²SCAN", "program": "dft", "known_error": "In our tests its isomer shifts missed 17 measured ones by 0.02 mm/s on average, of a range of 0.7."}, "notes": ["The parameters are for atoms at rest. Velocities are for the γ ray of 86.5 keV. The coupling is eQVzz, for the ground level's tabulated quadrupole moment Q of +1270 mb (Stone, IAEA, INDC(NDS)-0833, 2021).", "The isomer shift is against a source in SmPd₃, from the density at the nucleus by a straight line that is fitted to the measured shifts of 17 sites. Thirteen of those sites are in closely related silicides, and none is in an oxide. In our tests on three metals, Vzz was 0.4 to 1.6 times the measured one.", "Spin–orbit coupling is left out, which can move the gradients at and beside Gd. In our tests it moved some heavy elements' by next to nothing, and Bi's in Bi₂Se₃ by over half.", "The gradients are those of the magnetic state, whose order, uneven filling of the orbitals or slight distortion can give a site a gradient or an asymmetry that the structure's symmetry forbids.", "The remaining notes are on the crystal's structure and ground state.", "A real form can lie above another if it is made at high pressure or temperature. DFT can also misrank two forms, as r²SCAN puts rutile above anatase, and hcp Co above bcc.", "r²SCAN can choose the wrong magnetic order in a metal."], "caution": "The crystal's structure or ground state is in some doubt; see the notes after the results.", "structure": {"cell": {"a": 3.49}, "sites": [["Gd", "1a", 0, 0, 0], ["Cu", "1b", 0.5, 0.5, 0.5]], "relaxed_in": "r²SCAN", "starting_structure": "a measured one from the Crystallography Open Database"}, "values": {"sites": {"Gd": {"isomer_shift_mm_per_s": 0.1, "quadrupole_coupling_mm_per_s": -1.1, "Vzz_1e21_V_per_m2": -2.5, "asymmetry": 0, "Vzz_axis": "along ⟨100⟩"}}}, "ground_state": {"method": "r²SCAN", "program": "dft", "energy_above_hull_meV_per_atom": 22, "magnetic_order": "antiferromagnetic"}, "notes_on_the_results": {"notes": ["No hyperfine field is given, since in our tests at Eu and Gd its contact part was 3 to 8 times the whole measured field.", "The structure's symmetry would allow no gradient at Gd, but the magnetic order, or a distortion too slight to be shown, breaks that symmetry.", "The remaining notes are on the crystal's structure and ground state.", "The crystal lies 22 meV per atom above another structure of this formula, one from our own calculations in space group Cmcm.", "In its magnetic order, a distortion strains the crystal by up to 0.3%, which is averaged out in the structure that is given."]}, "run_times": {"this_property": ["r²SCAN single point with electric field gradients, 2 runs (4 atoms, spin-polarised): 25 s (4,608 k-points) and 49 s (11,264 k-points) on 16 vCPUs (AMD EPYC)."]}}